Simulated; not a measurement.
{"formula": "MgZnTe2", "space_group": "I-42d", "property": "phonon spectrum", "method": {"name": "harmonic phonons by finite displacements in r²SCAN+rVV10", "program": "The DFT code for the forces and phonopy 4.13 for the interpolation, with our own scripts for the force constants and sums", "known_error": "In our tests of r²SCAN on insulators without moments, the highest optical frequency at Γ, without any longitudinal shift, was typically 1.3% from the measured one (91 crystals) and the entropy at 298 K 1.2% (62), with nine in ten within about 6 and 4%, but one soft polar mode was 30% too low."}, "notes": ["The force constants are from frozen waves at 4 distinct wavevectors, on a superlattice that is at least 12 Å across.", "The LO–TO splitting is from Born charges and ε∞ found by perturbation theory with r²SCAN.", "The optical frequencies at Γ are without the shift of the longitudinal modes.", "The sums over the modes are given whether or not the crystal survives to each temperature, and leave out anharmonicity and thermal expansion.", "An instability between the calculated wavevectors could be missed, as could a weak one to a uniform strain.", "The Debye temperature is that of a Debye spectrum with the same mean frequency, and can lie far from the usual one, which rests on the sound waves.", "The dispersion's lines are in the reciprocal axes of the conventional cell, and run from Γ up to the wave that doubles the primitive cell. A point with * is interpolated, which is least sure for the lowest branches, and can make a real mode imaginary. At ζ = 0 the longitudinal modes have their shift for that direction.", "Wavevectors q are in the reciprocal axes of the conventional cell.", "The values leave out spin–orbit coupling.", "The remaining notes are on the crystal's structure and ground state.", "The gap in r²SCAN+rVV10 is typically 20 to 30% too narrow, by our tests.", "With spin–orbit coupling a gap in r²SCAN+rVV10 is usually too narrow, so it needn't be nearer the real one than the gap without."], "values": {"has_imaginary_modes": false, "highest_frequency_cm-1": 282, "optical_frequencies_at_gamma_cm-1": [55, 55, 70, 72, 74, 74, 121, 124, 135, 167, 167, 170, 170, 175, 176, 242, 249, 249, 256, 256, 263], "highest_longitudinal_frequency_at_gamma_cm-1": 282, "frequencies_at_zone_boundary_cm-1": {"q = (1/2, 1/2, 0)": [40, 40, 41, 41, 48, 48, 71, 71, 109, 109, 129, 129, 170, 170, 172, 172, 178, 178, 246, 246, 255, 255, 266, 266], "q = (1/2, 0, 1/2)": [42, 50, 51, 57, 60, 64, 76, 79, 91, 100, 115, 125, 169, 171, 172, 173, 175, 180, 240, 246, 248, 257, 258, 277], "q = (0, 0, 1)": [45, 45, 48, 48, 55, 55, 56, 56, 88, 88, 134, 134, 169, 169, 172, 172, 180, 180, 244, 244, 264, 264, 270, 270]}, "dispersion_cm-1": {"(ζ, 0, 0)": {"ζ = 0": [0, 0, 0, 55, 55, 70, 72, 74, 74, 121, 124, 135, 167, 167, 170, 175, 176, 181, 242, 249, 249, 256, 263, 282], "ζ = 1/4*": [26, 29, 44, 59, 60, 61, 67, 75, 77, 117, 120, 131, 169, 170, 171, 173, 175, 180, 240, 249, 251, 257, 257, 281], "ζ = 1/2*": [44, 46, 50, 52, 65, 69, 72, 78, 88, 106, 110, 125, 170, 171, 172, 173, 175, 179, 240, 247, 248, 257, 258, 277], "ζ = 3/4*": [46, 48, 49, 56, 58, 60, 61, 66, 93, 95, 122, 130, 170, 172, 172, 175, 177, 178, 244, 246, 254, 258, 266, 274], "ζ = 1": [45, 45, 48, 48, 55, 55, 56, 56, 88, 88, 134, 134, 169, 169, 172, 172, 180, 180, 244, 244, 264, 264, 270, 270]}, "(ζ, ζ, 0)": {"ζ = 0": [0, 0, 0, 55, 55, 70, 72, 74, 74, 121, 124, 135, 167, 167, 170, 175, 176, 181, 242, 249, 249, 256, 263, 282], "ζ = 1/8*": [16, 22, 34, 56, 60, 65, 67, 75, 76, 119, 123, 133, 168, 169, 171, 174, 174, 182, 241, 249, 250, 257, 260, 280], "ζ = 1/4*": [29, 42, 54, 55, 57, 60, 65, 74, 76, 118, 122, 129, 169, 170, 172, 173, 173, 181, 241, 248, 253, 255, 260, 275], "ζ = 3/8*": [38, 43, 46, 50, 51, 54, 63, 75, 92, 118, 126, 128, 169, 170, 172, 174, 176, 178, 244, 246, 254, 256, 264, 268], "ζ = 1/2": [40, 40, 41, 41, 48, 48, 71, 71, 109, 109, 129, 129, 170, 170, 172, 172, 178, 178, 246, 246, 255, 255, 266, 266]}, "(0, 0, ζ)": {"ζ = 0": [0, 0, 0, 55, 55, 71, 72, 74, 74, 121, 124, 135, 167, 167, 170, 170, 176, 186, 249, 249, 256, 256, 263, 266], "ζ = 1/4*": [13, 13, 24, 55, 55, 69, 69, 71, 71, 122, 126, 133, 167, 167, 170, 170, 176, 186, 247, 247, 259, 259, 263, 266], "ζ = 1/2*": [26, 26, 46, 55, 55, 64, 64, 64, 65, 118, 129, 131, 168, 168, 171, 171, 177, 184, 245, 245, 263, 264, 264, 265], "ζ = 3/4*": [38, 38, 53, 53, 57, 57, 58, 58, 70, 105, 132, 133, 169, 169, 172, 172, 178, 182, 244, 244, 263, 264, 268, 268], "ζ = 1": [45, 45, 48, 48, 55, 55, 56, 56, 88, 88, 134, 134, 169, 169, 172, 172, 180, 180, 244, 244, 264, 264, 270, 270]}}, "density_of_states": {"bin_width_cm-1": 20, "percent_of_modes": [0, 4, 18, 13, 2, 7, 6, 0, 24, 1, 0, 0, 17, 8, 0]}, "mean_frequency_cm-1": 144, "mean_frequency_by_element_cm-1": {"Mg": 232, "Zn": 135, "Te": 105}, "debye_temperature_of_the_mean_frequency_K": 276, "widest_gap_cm-1": 53, "branch_groups": [{"branches": 12, "range_cm-1": [0, 135], "kinetic_energy_percent": {"Te": 76, "Zn": 18}}, {"branches": 6, "range_cm-1": [167, 186], "kinetic_energy_percent": {"Zn": 64, "Te": 36}}, {"branches": 6, "range_cm-1": [239, 282], "kinetic_energy_percent": {"Mg": 87, "Te": 12}}], "zero_point_energy_meV_per_atom": 26.8, "vibrational_free_energy_meV_per_atom": {"50 K": 26, "100 K": 20, "200 K": -5, "298 K": -41, "600 K": -193, "1000 K": -455}, "vibrational_entropy_J_per_K_mol_atoms": {"50 K": 6.7, "100 K": 16.2, "200 K": 30.1, "298 K": 39.4, "600 K": 56.3, "1000 K": 69.0}, "isochoric_heat_capacity_J_per_K_mol_atoms": {"50 K": 9.9, "100 K": 17.3, "200 K": 22.4, "298 K": 23.7, "600 K": 24.6, "1000 K": 24.8}, "isochoric_specific_heat_at_298_K_J_per_g_K": 0.275, "mean_on_site_force_constant_N_per_m": {"Mg": 83, "Zn": 83, "Te": 109}, "rms_displacement_along_one_axis_at_298_K_Å": {"Mg": 0.133, "Zn": 0.132, "Te": 0.117}, "rms_displacement_along_one_axis_at_0_K_Å": {"Mg": 0.063, "Zn": 0.051, "Te": 0.042}, "rms_displacement_by_axis_at_298_K_Å": {"Mg": {"c": 0.136, "perpendicular to c": 0.131}, "Zn": {"c": 0.129, "perpendicular to c": 0.133}, "Te": {"c": 0.117, "perpendicular to c": 0.116}}}, "structure": {"cell": {"a": 6.289, "c": 12.42}, "sites": [["Mg", "4a", 0, 0, 0], ["Zn", "4b", 0, 0, 0.5], ["Te", "8d", 0.2686, 0.25, 0.125]], "relaxed_in": "r²SCAN+rVV10", "starting_structure": "a calculated one from the Alexandria database"}, "ground_state": {"method": "r²SCAN+rVV10", "program": "dft", "energy_above_hull_meV_per_atom": 16, "magnetic_order": "none"}, "notes_on_the_results": {"notes": ["The zone's boundary is listed only where a wave doubles the cell. The softest mode there has 70% of its kinetic energy on Te and 24% on Zn. Zn moves furthest."]}, "run_times": {"this_property": ["r²SCAN+rVV10 single point (8 atoms, 128 k-points): 13 s on 4 vCPUs (AMD EPYC).", "r²SCAN+rVV10 single point, 31 runs: from 8 s (8 atoms, 128 k-points) to 29 s (16 atoms, 64 k-points) on 16 vCPUs (AMD EPYC), summing to 9.8 min.", "r²SCAN DFPT permittivity and Born charges with their ground state (8 atoms, 75 k-points, further k-points of its own for the field's response): 21 s on 16 vCPUs (AMD EPYC).", "phonopy, phonon spectrum and thermal properties from given force constants (8 atoms): 2 s on 4 vCPUs (AMD EPYC).", "phonopy, phonon density of states from given force constants (8 atoms): 2 s on 4 vCPUs (AMD EPYC).", "phonopy, phonon dispersion from given force constants (8 atoms): 2 s on 4 vCPUs (AMD EPYC).", "Together these used 2.7 vCPU-hours."]}}